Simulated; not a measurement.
{"formula": "NiTeO4", "space_group": "Imma", "property": "orbital make-up of the electronic states", "method": {"name": "r²SCAN+U+rVV10 (U = 2.4 eV on Ni), with Löwdin's projections of the states", "program": "our DFT code", "known_error": "In our tests on eleven compounds of Cr to Ni, VASP's U, which acts on other orbitals than our DFT code's, gave the d states 1 to 9 points more of the valence edge, in one made the lowest empty state another band's, and moved the d states' centre up by up to 0.4 eV and the anion's p down by up to 0.6 in the five where those were compared, while another choice of orbitals often changes a share by 10 to 60% of itself."}, "notes": ["Our DFT code projects the states on free atoms' orbitals, made orthogonal by Löwdin's method, and our own script averages over energy, so counts and shares are approximate.", "A shell's centre is the mean energy of the middle 80% of its filled states, over all its element's atoms, and its marks are the means around their 10% and 90% points. Its count includes its share of the bonds, so a formally empty shell has one too.", "What a shell has below the lowest energy that is counted, as in the 2s bands of N, O and F, is left out, so its count can be short.", "Energies are from the valence-band top, and states are counted down to −12 eV, or −17 for Te 5s. A shell may have gaps between its marks, so its centre is a mean and needn't be a level. Weight in a distant band can pull a mark far out, and the centre too.", "The U lowers the filled states of the shell that it acts on and raises the empty ones, so these figures depend on its size.", "The shares of the highest filled and the lowest empty state are means over any states that are degenerate with them. Those within 0.3 eV can differ, since a flatter band nearby can outweigh that state.", "The rest of the states lies in shells that aren't named, such as most elements' outer s, or in no orbital, as between the atoms. Most metals' empty p shells aren't projected on, so their neighbours' counts and shares take in part of that weight.", "These states are calculated without spin–orbit coupling, which would split Te 5p.", "The remaining notes are on the crystal's structure and ground state.", "In our tests on oxides of divalent Mn or Ni, the gap in r²SCAN with a U was mostly too narrow, by up to 1.8 eV.", "r²SCAN+U+rVV10 can choose the wrong magnetic order, or give one to a crystal that really has none."], "caution": "The crystal's structure or ground state is in some doubt; see the notes after the results.", "values": {"filled_shells": {"Ni 3d": {"electrons_per_atom": 8.2, "centre_eV": -2.67, "lower_mark_eV": -5.2, "upper_mark_eV": -0.8}, "Te 5s": {"electrons_per_atom": 0.7, "centre_eV": -10.55, "lower_mark_eV": -11.6, "upper_mark_eV": -7.6}, "Te 5p": {"electrons_per_atom": 1.3, "centre_eV": -6.3, "lower_mark_eV": -7.5, "upper_mark_eV": -3.5}, "O 2p": {"electrons_per_atom": 5.0, "centre_eV": -3.36, "lower_mark_eV": -7.1, "upper_mark_eV": -1.0}}, "shares_within_0.3_eV_of_the_valence_band_top_percent": {"O 2p": 66, "Ni 3d": 30, "Te 5p": 1, "the rest": 3}, "shares_within_0.3_eV_of_the_conduction_band_bottom_percent": {"O 2p": 33, "Te 5s": 31, "Ni 3d": 4, "the rest": 32}, "shares_of_the_highest_filled_state_percent": {"O 2p": 69, "Ni 3d": 29, "the rest": 2}, "shares_of_the_lowest_empty_state_percent": {"Te 5s": 31, "O 2p": 29, "Ni 3d": 4, "the rest": 36}}, "structure": {"cell": {"a": 3.039, "b": 6.268, "c": 16.761}, "sites": [["Ni", "4e", 0, 0.25, 0.0918], ["Te", "4e", 0, 0.25, 0.6075], ["O", "4e", 0, 0.25, 0.8195], ["O", "4e", 0, 0.25, 0.9713], ["O", "8h", 0, 0.0494, 0.3945]], "relaxed_in": "r²SCAN+U+rVV10 (U = 2.4 eV on Ni)", "starting_structure": "a calculated one from the Open Quantum Materials Database"}, "ground_state": {"method": "r²SCAN+U+rVV10", "program": "our DFT code", "energy_above_hull_meV_per_atom": 119, "magnetic_order": "antiferromagnetic"}, "notes_on_the_results": {"notes": ["The remaining notes are on the crystal's structure and ground state.", "The crystal lies 119 meV per atom above another structure of this formula, one from the Materials Project in space group P2_1/c."]}, "run_times": {"this_property": ["Our DFT code, r²SCAN+U+rVV10 single point with density of states (24 atoms, 5×5×5 k-mesh, 10×10×10 k-mesh for the density of states, spin-polarised): 3.5 min on 16 vCPUs (Intel Xeon)."]}}